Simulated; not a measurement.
{"formula": "RbBaUS4", "space_group": "I4mm", "property": "effective masses", "method": {"name": "r²SCAN+rVV10 without spin–orbit coupling or phonons, as the bare bands' conductivity masses, averaged over each edge's carriers at 300 K", "program": "The DFT code and BoltzTraP2 26.3.1"}, "notes": ["A carrier's mass is the harmonic mean over directions.", "The distance to the next band is the least at one k-point, among the states within 0.1 eV of the edge.", "The moments are held in their order, which a real crystal may have lost at 300 K. Another order, even of nearly the same energy, can halve or double a heavy mass.", "Values are capped at 50 mₑ. A heavier mass is only rough, and the interpolation's noise can make it far too light.", "In reality an actinide's 5f bands are much changed by spin–orbit coupling and by correlation, which are left out, so the figures for any edge that is made of them are only a rough guide.", "The remaining notes are on the crystal's structure and ground state.", "A partly filled 5f shell has several states in r²SCAN, and a calculation can end in one that is up to 0.1 eV per atom above the lowest, with another gap and another ranking of the magnetic orders.", "The ground state's moments on uranium are the spins alone, without the orbital moments that spin–orbit coupling brings. The real moments on uranium, and their order, may be quite different, or they may vanish.", "r²SCAN puts the filled 5f levels of uranium too high and the empty ones too low, so the real gap may be much wider than r²SCAN's.", "With spin–orbit coupling a gap in r²SCAN+rVV10 is usually too narrow, so it needn't be nearer the real one than the gap without.", "r²SCAN+rVV10 can choose the wrong magnetic order, or give one to a crystal that really has none."], "caution": "Some of these results are doubtful; see the notes after them.", "values": {"electron_mass_mₑ": 4.8, "electron_masses_by_direction_mₑ": {"in the ab plane": 3.4, "along c": 35}, "electron_density_of_states_mass_mₑ": 9.9, "effective_density_of_conduction_states_at_300_K_per_cm3": 7.8e+20, "distance_to_the_next_conduction_band_of_its_spin_eV": 0.0, "hole_mass_mₑ": "over 50", "hole_masses_by_direction_mₑ": {"in the ab plane": "over 50", "along c": "over 50"}, "hole_density_of_states_mass_mₑ": 26, "effective_density_of_valence_states_at_300_K_per_cm3": 3.4e+21, "distance_to_the_next_valence_band_of_its_spin_eV": 0.2}, "structure": {"cell": {"a": 5.184, "c": 15.912}, "sites": [["Rb", "2a", 0, 0, 0], ["Ba", "2a", 0, 0, 0.284], ["U", "2a", 0, 0, 0.6396], ["S", "2a", 0, 0, 0.4807], ["S", "2a", 0, 0, 0.8008], ["S", "4b", 0, 0.5, 0.1491]], "relaxed_in": "r²SCAN+rVV10", "starting_structure": "a calculated one from the Alexandria database"}, "ground_state": {"method": "r²SCAN+rVV10", "program": "dft", "energy_above_hull_meV_per_atom": 5, "magnetic_order": "antiferromagnetic", "kind_of_order_is_decided_in_this_method": false}, "notes_on_the_results": {"notes": ["Holes: 300 mₑ in the ab plane and 87000 along c, with a harmonic mean of 450. Their density-of-states mass, with all bands and valleys, is 26.5 mₑ. At the edge's own wavevector, the next band of its spin lies 0.41 eV lower. Among the states within 0.1 eV of the edge, that vertical distance falls to about 0.20 eV.", "The gap of these bands, 1.14 eV, is well under HSE06's, 2.14, so their edges may be other states than the real ones, or have other shapes.", "The magnetic cell is twice as large as the crystal's primitive cell. That folds the bands, so the next band can be the same one, brought from another wavevector.", "The remaining notes are on the crystal's structure and ground state.", "Its orders lie further apart than couplings of spins could put them, mostly by their fillings of the 5f orbitals, so the order is in doubt."], "on_the_method": {"known_error": "We have no test on magnets or on bands as narrow as its electrons' and holes', whose masses depend strongly on the functional, and whose real carriers often hop as small polarons."}}, "run_times": {"this_property": ["r²SCAN+rVV10 single point with band energies, 6 runs (14 atoms, 200 k-points, spin-polarised): from 17 s (bands at 1 k-point) to 2.7 min (bands at 320 k-points) on 16 vCPUs (Intel Xeon), summing to 9.9 min.", "BoltzTraP2, band interpolation and Boltzmann transport (14 atoms, 12 bands, 435 irreducible k-points): 6 s on 4 vCPUs (AMD EPYC).", "Together these used 2.6 vCPU-hours."]}}